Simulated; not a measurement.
{"material": "amorphous Sc₀.₉Mg₀.₁O₁.₄₅ on monolayer MoTe₂", "family": "amorphous insulators on monolayer channels", "design": {"channel": "MoTe2", "host": "Sc", "guest": "Mg", "share": 0.1, "nitrogen": 0}, "what": "one periodic stack of amorphous Sc₀.₉Mg₀.₁O₁.₄₅ and monolayer MoTe₂, with two interfaces", "formula": "Mg6Mo12Sc54H8O91Te24", "method": "A stack is periodic, with one perfect trigonal prismatic sheet of 12 formula units between the two faces of a film of the insulator. The film was melted and quenched alone by the learned potential PET-MAD, with every mass set to 25 u, and four hydrogens on each face, which extra anions balance (two H₂O in an oxide). Restraints kept it within 21 Å, the anions apart, and each hydrogen on an anion near its face. That potential, with D3's dispersion, laid the sheet on the film and set the stack's height. Then r²SCAN+rVV10 relaxed its atoms for up to about eight steps at Γ, and r²SCAN at one other k-point lined up the sheet and the film's middle by the potentials at their atoms. The insulator's edges are medians over 6 cells of the glass alone, which PET-MAD quenched and r²SCAN relaxed. They are from PBE0 with 1/ε∞ of exact exchange, in one snapshot of PET-MAD's zero-point and 300 K vibrations. The sheet is cut from the 2H crystal, as r²SCAN+rVV10 relaxes that. Its edges are the free sheet's in HSE06, each moved as spin–orbit coupling moves r²SCAN's. The code is our DFT code, but for the crystal, the spin–orbit shifts and the glass's ε∞, which are VASP's.", "check_against_measurements": {"summary": "This method failed its check, against 20 barriers for holes by photoemission on MoS₂ and WS₂ of one or more layers. A change of insulator was 1.31 eV off (root mean square), where 0.5 was allowed and predicting no change gives 1.28. The values were 1.0 eV off, and the worst, one each of TiO₂ and ZnO, 2.5 eV. Three changes of channel on silica were 0.95 eV off, against 0.57. Six conduction edges by internal photoemission were from 0.4 eV too low to 1.4 eV too high. These figures are from before hydrogen was tethered to the anions in the melt. The channel's gap, which the barrier for electrons subtracts, is unchecked, as are the density, the permittivity and the bonds.", "properties": {}}, "caveats": ["The barriers rest on the dipoles of the film's faces, which the potential and the assumed amount of hydrogen set, and the standard errors leave that out. The potential feels no long-range field, and nothing keeps a film unpolarised. So a stack's barriers are for the film's middle, between faces whose own can differ by 2 eV. An insulator that is grown on a sheet may meet it quite differently, and its screening of the sheet's gap isn't included.", "A stack has a gap if r²SCAN gives it over 0.3 eV at its one k-point. The others are averaged in, and the mean is unsound if they are the majority.", "By our own rule, a cell is partly crystallised if its cations' strongest Bragg peak is over half a perfect crystal's. Glassy ones have 0.15 to 0.4 of it, and some lie between.", "The hybrid's gaps of these glasses can miss those of real films by about 2 eV either way. Silica's is 9.9 eV against a measured 8.9 (Afanas'ev and Stesmans, 2000).", "The quick quench leaves defects in some films, such as molecules of water, or silicon with under four anions."], "this_stack": {"electron_barrier_ev": 2.93, "hole_barrier_ev": 1.662, "r2scan_gap_at_one_k_point_ev": 1.52}, "mean_of_all_stacks": {"electron_barrier_ev": 2.63, "hole_barrier_ev": 1.961, "percent_with_a_gap": 100.0}, "partly_crystallised": false, "strongest_bragg_peak_of_the_cations": 0.399, "closest_pair_across_without_hydrogen": {"atoms": "Te–O", "angstrom": 3.35}, "hydrogens_on_no_anion": 0, "oxygens_with_two_or_more_hydrogens": 0, "quench_ps": 14.7, "structure_from_learned_potential": {"lattice_angstrom": [[12.271, 0.0, 0.0], [-6.135, 10.627, 0.0], [0.0, 0.0, 24.32]], "sites_fractional": [["Mo", 0.1582, 0.6671, 0.0548], ["Te", 0.8237, 0.3329, 0.9814], ["Te", 0.8255, 0.3335, 0.129], ["Mo", 0.3242, 0.9996, 0.0557], ["Te", 0.9895, 0.6651, 0.981], ["Te", 0.9917, 0.6676, 0.1288], ["Mo", 0.1566, 0.1662, 0.0546], ["Te", 0.8246, 0.834, 0.981], ["Te", 0.8253, 0.836, 0.1278], ["Mo", 0.3244, 0.4996, 0.0543], ["Te", 0.9908, 0.1667, 0.9804], ["Te", 0.9903, 0.1666, 0.1286], ["Mo", 0.4914, 0.8359, 0.0549], ["Te", 0.1578, 0.4996, 0.9803], ["Te", 0.1585, 0.5001, 0.1281], ["Mo", 0.4899, 0.3325, 0.0565], ["Te", 0.1584, 0.9997, 0.9812], ["Te", 0.1569, 1.0, 0.1288], ["Mo", 0.659, 0.6668, 0.055], ["Te", 0.325, 0.3321, 0.9812], ["Te", 0.3219, 0.3328, 0.1287], ["Mo", 0.8239, 0.0015, 0.0543], ["Te", 0.4926, 0.6688, 0.9814], ["Te", 0.4914, 0.6676, 0.1268], ["Mo", 0.6579, 0.1672, 0.0557], ["Te", 0.3244, 0.8342, 0.981], ["Te", 0.3241, 0.8328, 0.1292], ["Mo", 0.8241, 0.4996, 0.0558], ["Te", 0.4907, 0.1665, 0.9822], ["Te", 0.4907, 0.1657, 0.1301], ["Mo", 0.9911, 0.8336, 0.0547], ["Te", 0.6555, 0.4965, 0.9826], ["Te", 0.6578, 0.5008, 0.1298], ["Mo", 0.9913, 0.3332, 0.0546], ["Te", 0.6572, 0.0019, 0.9805], ["Te", 0.6582, 0.0006, 0.1291], ["O", 0.0195, 0.1781, 0.4039], ["Sc", 0.624, 0.7465, 0.4367], ["Sc", 0.2378, 0.7494, 0.7785], ["O", 0.9293, 0.8818, 0.3642], ["O", 0.4423, 0.542, 0.5683], ["Sc", 0.1807, 0.8918, 0.32], ["O", 0.0191, 0.3361, 0.7421], ["O", 0.4503, 0.658, 0.4617], ["Sc", 0.9317, 0.9382, 0.2856], ["Sc", 0.5645, 0.267, 0.4877], ["O", 0.9078, 0.4109, 0.8228], ["Mg", 0.083, 0.4895, 0.7885], ["O", 0.79, 0.3256, 0.7117], ["O", 0.0953, 0.5888, 0.4236], ["O", 0.0123, 0.1312, 0.2779], ["O", 0.1751, 0.8524, 0.7393], ["O", 0.6963, 0.4593, 0.7969], ["Sc", 0.8092, 0.9527, 0.5149], ["Sc", 0.9676, 0.4046, 0.6733], ["O", 0.6602, 0.7802, 0.5203], ["O", 0.4055, 0.7469, 0.6166], ["O", 0.2831, 0.5969, 0.3559], ["O", 0.7337, 0.6244, 0.8602], ["O", 0.4737, 0.8851, 0.5249], ["Sc", 0.2712, 0.6272, 0.6778], ["Sc", 0.3133, 0.931, 0.6752], ["Sc", 0.1479, 0.7782, 0.4365], ["O", 0.9818, 0.4198, 0.3209], ["Sc", 0.0592, 0.0196, 0.4106], ["Sc", 0.2942, 0.1673, 0.7545], ["O", 0.0595, 0.1582, 0.6569], ["Sc", 0.2931, 0.7975, 0.5635], ["O", 0.3719, 0.9929, 0.5912], ["O", 0.3683, 0.0526, 0.3236], ["O", 0.9611, 0.6982, 0.4636], ["O", 0.2549, 0.7778, 0.3057], ["O", 0.4308, 0.5497, 0.8506], ["Sc", 0.4015, 0.7961, 0.3514], ["Sc", 0.5014, 0.9959, 0.77], ["Sc", 0.9134, 0.5002, 0.4607], ["Sc", 0.1447, 0.4492, 0.55], ["Sc", 0.8747, 0.0948, 0.6267], ["Sc", 0.8594, 0.6845, 0.388], ["O", 0.1817, 0.8468, 0.5147], ["O", 0.1962, 0.3139, 0.5626], ["Sc", 0.2709, 0.6006, 0.4435], ["O", 0.4011, 0.8377, 0.8216], ["O", 0.3594, 0.3496, 0.2661], ["O", 0.105, 0.0573, 0.7666], ["O", 0.7825, 0.6183, 0.6871], ["Sc", 0.383, 0.3632, 0.5436], ["O", 0.4786, 0.6261, 0.2642], ["O", 0.6603, 0.8362, 0.8408], ["Sc", 0.8148, 0.781, 0.6389], ["O", 0.5551, 0.5973, 0.7645], ["O", 0.1819, 0.9464, 0.4033], ["O", 0.6462, 0.1523, 0.5067], ["O", 0.818, 0.7584, 0.253], ["O", 0.9731, 0.405, 0.5206], ["Sc", 0.9906, 0.2476, 0.3275], ["O", 0.7542, 0.4248, 0.5119], ["O", 0.0391, 0.7211, 0.3518], ["Mg", 0.6985, 0.1631, 0.6685], ["O", 0.7137, 0.6423, 0.4481], ["Sc", 0.8105, 0.3404, 0.356], ["O", 0.7083, 0.9493, 0.4398], ["Sc", 0.7702, 0.9559, 0.7735], ["O", 0.9631, 0.9498, 0.482], ["O", 0.5576, 0.3236, 0.6966], ["O", 0.429, 0.2208, 0.5486], ["Sc", 0.5198, 0.9816, 0.4554], ["Sc", 0.0206, 0.8737, 0.7519], ["Mg", 0.5534, 0.0448, 0.5739], ["O", 0.2535, 0.6287, 0.5269], ["O", 0.873, 0.9427, 0.5941], ["O", 0.6314, 0.489, 0.602], ["O", 0.5165, 0.0279, 0.6852], ["Mg", 0.1116, 0.0291, 0.6435], ["O", 0.6412, 0.2444, 0.6093], ["O", 0.1201, 0.9873, 0.2741], ["Mg", 0.0936, 0.1379, 0.5302], ["O", 0.3813, 0.3379, 0.6279], ["Sc", 0.7896, 0.2954, 0.5551], ["O", 0.9281, 0.6932, 0.7826], ["O", 0.2275, 0.2963, 0.7343], ["O", 0.1847, 0.76, 0.6313], ["Sc", 0.4553, 0.2191, 0.6333], ["O", 0.0944, 0.5906, 0.7196], ["Sc", 0.744, 0.6562, 0.7614], ["Sc", 0.3543, 0.49, 0.3205], ["O", 0.6293, 0.7393, 0.6469], ["O", 0.5367, 0.4252, 0.4883], ["Sc", 0.8677, 0.5479, 0.8319], ["O", 0.2866, 0.5884, 0.7744], ["O", 0.9139, 0.5168, 0.6347], ["O", 0.4114, 0.0993, 0.7731], ["O", 0.8553, 0.7114, 0.5697], ["O", 0.8087, 0.4955, 0.3906], ["O", 0.5352, 0.981, 0.3696], ["O", 0.8616, 0.3228, 0.4281], ["O", 0.1331, 0.0155, 0.5651], ["O", 0.288, 0.093, 0.6747], ["Sc", 0.5834, 0.4702, 0.4055], ["O", 0.3569, 0.803, 0.7132], ["Sc", 0.1114, 0.6016, 0.3397], ["Sc", 0.0296, 0.1744, 0.7429], ["O", 0.7596, 0.9199, 0.2953], ["O", 0.8345, 0.8454, 0.7445], ["Sc", 0.5758, 0.2784, 0.7719], ["Sc", 0.4804, 0.7124, 0.5428], ["Sc", 0.3597, 0.1293, 0.3961], ["Sc", 0.9718, 0.2691, 0.4634], ["Sc", 0.2921, 0.0448, 0.528], ["Sc", 0.4822, 0.7334, 0.804], ["O", 0.1844, 0.3414, 0.3284], ["O", 0.0052, 0.8511, 0.6682], ["Sc", 0.1944, 0.1825, 0.286], ["Sc", 0.6548, 0.7303, 0.2993], ["O", 0.5387, 0.2843, 0.4043], ["O", 0.896, 0.1212, 0.8061], ["O", 0.6494, 0.1558, 0.7927], ["O", 0.5883, 0.8761, 0.7483], ["Sc", 0.8378, 0.2502, 0.7814], ["Sc", 0.7004, 0.9873, 0.3579], ["Sc", 0.7281, 0.441, 0.6587], ["Sc", 0.2251, 0.3028, 0.4119], ["O", 0.4292, 0.3318, 0.7952], ["Sc", 0.0025, 0.8347, 0.5289], ["O", 0.6744, 0.0103, 0.6134], ["O", 0.3299, 0.7992, 0.425], ["O", 0.4169, 0.0722, 0.4635], ["Sc", 0.2225, 0.3401, 0.65], ["O", 0.8734, 0.2596, 0.6193], ["O", 0.361, 0.5197, 0.6833], ["Sc", 0.5579, 0.8647, 0.6644], ["O", 0.1444, 0.461, 0.6331], ["Sc", 0.5201, 0.5474, 0.6412], ["Mg", 0.5584, 0.4907, 0.8328], ["Sc", 0.7053, 0.564, 0.5279], ["O", 0.5644, 0.7758, 0.3585], ["O", 0.406, 0.4384, 0.3879], ["O", 0.2306, 0.18, 0.4707], ["Sc", 0.3635, 0.4656, 0.7636], ["O", 0.9296, 0.1459, 0.5252], ["Sc", 0.0227, 0.6832, 0.6732], ["O", 0.1069, 0.6378, 0.839], ["O", 0.167, 0.403, 0.4617], ["O", 0.8243, 0.0834, 0.7064], ["O", 0.6787, 0.6138, 0.3465], ["O", 0.2226, 0.1593, 0.3637], ["O", 0.8006, 0.1728, 0.3363], ["H", 0.8372, 0.6926, 0.2473], ["H", 0.4407, 0.0402, 0.3252], ["H", 0.4321, 0.3638, 0.2463], ["H", 0.4649, 0.6145, 0.225], ["H", 0.371, 0.5234, 0.8802], ["H", 0.686, 0.8392, 0.8783], ["H", 0.7514, 0.6928, 0.8844], ["H", 0.1406, 0.6407, 0.8751]]}, "structure_after_r2scan": {"lattice_angstrom": [[12.271, 0.0, 0.0], [-6.135, 10.627, 0.0], [0.0, 0.0, 24.32]], "sites_fractional": [["Mo", 0.0804, 0.65, 0.0515], ["Te", 0.7446, 0.3171, 0.9765], ["Te", 0.7451, 0.3168, 0.1244], ["Mo", 0.243, 0.9843, 0.0512], ["Te", 0.9138, 0.6496, 0.9778], ["Te", 0.9124, 0.6497, 0.1249], ["Mo", 0.0757, 0.1488, 0.0501], ["Te", 0.7464, 0.8176, 0.9789], ["Te", 0.7439, 0.8185, 0.124], ["Mo", 0.2434, 0.4833, 0.0508], ["Te", 0.9105, 0.1511, 0.9755], ["Te", 0.9105, 0.1507, 0.1245], ["Mo", 0.4133, 0.8214, 0.0511], ["Te", 0.0792, 0.4842, 0.9763], ["Te", 0.0783, 0.4828, 0.1254], ["Mo", 0.4111, 0.317, 0.0508], ["Te", 0.0773, 0.983, 0.9763], ["Te", 0.0768, 0.9847, 0.1255], ["Mo", 0.5774, 0.6489, 0.0505], ["Te", 0.244, 0.3166, 0.9767], ["Te", 0.2425, 0.3154, 0.1243], ["Mo", 0.7433, 0.9861, 0.0502], ["Te", 0.4112, 0.6532, 0.9778], ["Te", 0.4109, 0.6512, 0.1237], ["Mo", 0.5777, 0.1497, 0.0506], ["Te", 0.2457, 0.8189, 0.9772], ["Te", 0.2455, 0.8189, 0.1255], ["Mo", 0.7444, 0.4835, 0.0509], ["Te", 0.4105, 0.1501, 0.9768], ["Te", 0.411, 0.1505, 0.1249], ["Mo", 0.9133, 0.8173, 0.0514], ["Te", 0.5778, 0.4822, 0.9767], ["Te", 0.5778, 0.4835, 0.1249], ["Mo", 0.9126, 0.3182, 0.0503], ["Te", 0.5776, 0.985, 0.9752], ["Te", 0.5791, 0.9857, 0.1256], ["O", 0.04, 0.1819, 0.4021], ["Sc", 0.6404, 0.7507, 0.4392], ["Sc", 0.2507, 0.7485, 0.7818], ["O", 0.9545, 0.8843, 0.3611], ["O", 0.462, 0.56, 0.5817], ["Sc", 0.1978, 0.8931, 0.3192], ["O", 0.0312, 0.332, 0.7421], ["O", 0.4693, 0.6579, 0.4668], ["Sc", 0.9528, 0.9432, 0.2841], ["Sc", 0.5792, 0.2703, 0.4891], ["O", 0.9403, 0.4197, 0.8262], ["Mg", 0.1086, 0.4841, 0.7888], ["O", 0.8064, 0.316, 0.7163], ["O", 0.1164, 0.592, 0.4244], ["O", 0.0335, 0.1357, 0.276], ["O", 0.187, 0.8487, 0.7391], ["O", 0.7135, 0.4595, 0.7974], ["Sc", 0.8342, 0.9619, 0.512], ["Sc", 0.9809, 0.4061, 0.6762], ["O", 0.6832, 0.7885, 0.5217], ["O", 0.4265, 0.7656, 0.6187], ["O", 0.3042, 0.5996, 0.3574], ["O", 0.7728, 0.638, 0.8541], ["O", 0.4915, 0.8897, 0.5254], ["Sc", 0.2879, 0.6374, 0.6728], ["Sc", 0.333, 0.9339, 0.6782], ["Sc", 0.168, 0.7813, 0.4365], ["O", 0.0009, 0.4222, 0.3212], ["Sc", 0.0806, 0.0242, 0.411], ["Sc", 0.3093, 0.1708, 0.756], ["O", 0.0837, 0.1682, 0.6556], ["Sc", 0.3107, 0.8035, 0.5642], ["O", 0.3909, 0.0002, 0.5933], ["O", 0.3869, 0.0521, 0.3233], ["O", 0.9791, 0.6988, 0.464], ["O", 0.2738, 0.7791, 0.3071], ["O", 0.4646, 0.5579, 0.8535], ["Sc", 0.4207, 0.7976, 0.3518], ["Sc", 0.5178, 0.0024, 0.7767], ["Sc", 0.9343, 0.5034, 0.4609], ["Sc", 0.1668, 0.4522, 0.551], ["Sc", 0.8938, 0.098, 0.6289], ["Sc", 0.8802, 0.688, 0.3866], ["O", 0.1997, 0.8515, 0.5149], ["O", 0.234, 0.3287, 0.5642], ["Sc", 0.2927, 0.6049, 0.4454], ["O", 0.4125, 0.8431, 0.8265], ["O", 0.3724, 0.354, 0.2606], ["O", 0.1206, 0.0576, 0.7673], ["O", 0.7431, 0.6112, 0.6794], ["Sc", 0.4329, 0.3943, 0.555], ["O", 0.4995, 0.6319, 0.2629], ["O", 0.6619, 0.8399, 0.8482], ["Sc", 0.8266, 0.7885, 0.6338], ["O", 0.5687, 0.5916, 0.7613], ["O", 0.2016, 0.9472, 0.4019], ["O", 0.6638, 0.1545, 0.507], ["O", 0.8358, 0.769, 0.2468], ["O", 0.9935, 0.4089, 0.5212], ["Sc", 0.0105, 0.2508, 0.3262], ["O", 0.7737, 0.4271, 0.5125], ["O", 0.0578, 0.7211, 0.3519], ["Mg", 0.7064, 0.1735, 0.6668], ["O", 0.7309, 0.6461, 0.4459], ["Sc", 0.8298, 0.3429, 0.3565], ["O", 0.7233, 0.9552, 0.4409], ["Sc", 0.7867, 0.9525, 0.7813], ["O", 0.974, 0.941, 0.4788], ["O", 0.5792, 0.3207, 0.6966], ["O", 0.4415, 0.2264, 0.5505], ["Sc", 0.5378, 0.9844, 0.4554], ["Sc", 0.0323, 0.8736, 0.7541], ["Mg", 0.57, 0.0455, 0.5732], ["O", 0.2722, 0.6336, 0.5292], ["O", 0.89, 0.9502, 0.5914], ["O", 0.6288, 0.482, 0.5943], ["O", 0.5314, 0.0353, 0.6908], ["Mg", 0.1258, 0.0305, 0.6448], ["O", 0.6602, 0.2563, 0.6074], ["O", 0.1421, 0.9924, 0.2721], ["Mg", 0.1259, 0.155, 0.5335], ["O", 0.4043, 0.3453, 0.6385], ["Sc", 0.8088, 0.295, 0.5532], ["O", 0.941, 0.6699, 0.7596], ["O", 0.2437, 0.3003, 0.7383], ["O", 0.2059, 0.7623, 0.6348], ["Sc", 0.4661, 0.216, 0.6347], ["O", 0.1226, 0.5927, 0.7231], ["Sc", 0.7551, 0.6475, 0.7595], ["Sc", 0.3723, 0.4932, 0.3188], ["O", 0.6464, 0.7584, 0.6492], ["O", 0.5559, 0.4314, 0.4872], ["Sc", 0.8967, 0.5544, 0.8237], ["O", 0.2986, 0.5863, 0.7919], ["O", 0.9238, 0.5258, 0.6459], ["O", 0.423, 0.0997, 0.7759], ["O", 0.8691, 0.7126, 0.5691], ["O", 0.8263, 0.4968, 0.3912], ["O", 0.5523, 0.9831, 0.3694], ["O", 0.8839, 0.3276, 0.4283], ["O", 0.1469, 0.0171, 0.566], ["O", 0.301, 0.091, 0.6768], ["Sc", 0.6045, 0.4731, 0.4032], ["O", 0.3764, 0.8019, 0.7187], ["Sc", 0.1316, 0.6029, 0.3404], ["Sc", 0.0423, 0.1706, 0.7433], ["O", 0.7807, 0.9248, 0.2969], ["O", 0.8529, 0.8354, 0.7681], ["Sc", 0.5901, 0.2799, 0.7739], ["Sc", 0.5045, 0.7223, 0.5479], ["Sc", 0.3773, 0.1288, 0.3958], ["Sc", 0.997, 0.2762, 0.462], ["Sc", 0.3074, 0.0497, 0.5285], ["Sc", 0.4914, 0.7396, 0.8082], ["O", 0.2042, 0.3445, 0.3286], ["O", 0.0068, 0.8521, 0.6716], ["Sc", 0.2152, 0.1858, 0.2844], ["Sc", 0.6763, 0.7352, 0.2989], ["O", 0.5558, 0.286, 0.4055], ["O", 0.9081, 0.1255, 0.8077], ["O", 0.6637, 0.1635, 0.8012], ["O", 0.6071, 0.8884, 0.7546], ["Sc", 0.853, 0.2554, 0.7871], ["Sc", 0.719, 0.9911, 0.3585], ["Sc", 0.7323, 0.4443, 0.6518], ["Sc", 0.2472, 0.3054, 0.411], ["O", 0.4482, 0.3339, 0.7977], ["Sc", 0.0189, 0.8363, 0.5278], ["O", 0.6915, 0.024, 0.6194], ["O", 0.3508, 0.8021, 0.4262], ["O", 0.4343, 0.076, 0.4652], ["Sc", 0.2449, 0.3499, 0.6532], ["O", 0.8892, 0.2632, 0.6213], ["O", 0.3757, 0.5327, 0.6906], ["Sc", 0.5763, 0.8764, 0.6702], ["O", 0.1598, 0.4652, 0.6336], ["Sc", 0.5494, 0.5652, 0.6555], ["Mg", 0.5816, 0.4929, 0.835], ["Sc", 0.727, 0.568, 0.5243], ["O", 0.5846, 0.7771, 0.3597], ["O", 0.4279, 0.4414, 0.3847], ["O", 0.2347, 0.1649, 0.4669], ["Sc", 0.3783, 0.468, 0.7693], ["O", 0.9579, 0.1547, 0.5241], ["Sc", 0.0462, 0.6897, 0.6825], ["O", 0.1042, 0.6665, 0.8408], ["O", 0.1895, 0.406, 0.4618], ["O", 0.8597, 0.0484, 0.7073], ["O", 0.7044, 0.6163, 0.3428], ["O", 0.2455, 0.1638, 0.3617], ["O", 0.8203, 0.1761, 0.337], ["H", 0.8562, 0.7032, 0.2433], ["H", 0.4573, 0.0366, 0.3269], ["H", 0.4474, 0.3732, 0.2405], ["H", 0.4818, 0.6222, 0.224], ["H", 0.4011, 0.5289, 0.8816], ["H", 0.6839, 0.8089, 0.8801], ["H", 0.8039, 0.7195, 0.8707], ["H", 0.1315, 0.6545, 0.8764]]}, "definitions": "The barrier for holes is the channel's valence edge less the insulator's, and that for electrons is the insulator's conduction edge less the channel's. By our own rule, the glass's valence edge passes over one filled level for every 20 anions, which in oxides usually puts it 0.2 to 0.7 eV under the highest, and with nitrogen can put it further. Its conduction edge passes over up to as many empty levels that are spread over fewer than ten atoms.", "run_times": ["r²SCAN and HSE06 on the channel in our DFT code, 2 runs (3 to 12 atoms): 17 to 235 s each on 16 vCPUs (AMD EPYC, Intel Xeon).", "melt, quench and vibrations of the glass with PET-MAD, 6 runs (108 atoms): 917 to 2,908 s each on 4 vCPUs (AMD EPYC, Intel Xeon).", "r²SCAN relaxation of the glass in our DFT code, 6 runs (108 atoms): 104 to 347 s each on 16 vCPUs (AMD EPYC, Intel Xeon).", "levels of the glass in our DFT code, once with HSE06 and twice with dielectric-dependent PBE0, 6 runs (108 atoms): 238 to 462 s each on 16 vCPUs (AMD EPYC).", "melt and quench of the film with PET-MAD, 16 runs (159 atoms): 1,037 to 3,453 s each on 4 vCPUs (AMD EPYC, Intel Xeon).", "relaxation of the sheet on the film with PET-MAD and D3, 16 runs (195 atoms): 449 to 844 s each on 4 vCPUs (AMD EPYC).", "r²SCAN+rVV10 relaxation of the stack in our DFT code, 15 runs (195 atoms): 122 to 194 s each on 16 vCPUs (AMD EPYC).", "r²SCAN+rVV10 relaxation of the stack in our DFT code, with no result as it stopped with an error, 2 runs: 103 to 145 s each on 16 vCPUs (AMD EPYC)."]}